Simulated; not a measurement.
{"formula": "CsNaS", "space_group": "P4/nmm", "property": "Seebeck coefficient against doping and temperature", "of": {"carriers": "electrons"}, "method": {"name": "Boltzmann equation at a constant relaxation time, on r²SCAN's bands with spin–orbit coupling and without rVV10", "program": "The DFT code and BoltzTraP2 26.3.1", "known_error": "In our only tests with gaps over 1 eV in r²SCAN, on three oxides and TiCoSb, whose gaps reach 2.2 eV, it fell short of all 14 measured coefficients, typically by a third."}, "notes": ["BoltzTraP2 interpolated the bands from 97 k-points that symmetry leaves distinct, and misses further points near the edges by about 3 meV.", "Each mass is that of one parabolic band with as many electrons and the same conductivity or Seebeck coefficient.", "The values without an axis are for grains of all orientations side by side.", "While one sign of carrier conducts, the coefficient depends on how the relaxation time changes with energy, and not on its length. The second set of values has scattering in proportion to the density of states, which in doped crystals missed measurements by more, nearly always falling short, and sometimes had the wrong sign.", "The highest power factor is sought among the dopings of 10¹⁷ to 10²¹ per cm³ that give the coefficient the carriers' own sign, and leave the Fermi level within 0.5 eV of the gap.", "Doping only moves the Fermi level in the static crystal's bands, which is crude at 10²¹ per cm³. Phonon drag and polarons are left out, and whether the crystal can be so doped or so heated isn't calculated.", "The remaining notes are on the crystal's structure and ground state.", "The gap in r²SCAN+rVV10 is typically 20 to 30% too narrow, by our tests."], "caution": "The crystal's structure or ground state is in some doubt; see the notes after the results.", "values": {"net_doping_per_cm3": [1e+18, 1e+19, 1e+20, 1e+21], "seebeck_coefficient_microvolt_per_K": {"300 K": [-479, -284, -118, -25], "600 K": [-573, -376, -189, -49], "900 K": [-624, -427, -234, -71]}, "seebeck_coefficient_with_scattering_by_density_of_states_microvolt_per_K": {"300 K": [-420, -228, -79, -18], "600 K": [-522, -326, -151, -35], "900 K": [-581, -384, -198, -49]}, "seebeck_coefficient_by_axis_microvolt_per_K": {"a": {"300 K": [-481, -287, -120, -24], "600 K": [-575, -378, -190, -46], "900 K": [-624, -427, -233, -67]}, "c": {"300 K": [-449, -253, -74, -47], "600 K": [-538, -341, -164, -87], "900 K": [-624, -428, -249, -118]}}, "conductivity_over_relaxation_time_1e18_per_ohm_m_s": {"300 K": [0.042, 0.41, 4.0, 37], "600 K": [0.04, 0.4, 3.9, 37], "900 K": [0.039, 0.39, 3.8, 36]}, "conductivity_over_relaxation_time_by_axis_1e18_per_ohm_m_s": {"a": {"300 K": [0.058, 0.58, 5.7, 52], "600 K": [0.057, 0.57, 5.6, 51], "900 K": [0.055, 0.55, 5.5, 50]}, "c": {"300 K": [0.0084, 0.082, 0.6, 6.7], "600 K": [0.006, 0.058, 0.49, 7.0], "900 K": [0.0053, 0.052, 0.49, 7.4]}}, "fermi_level_above_the_conduction_band_bottom_eV": {"300 K": [-0.08, -0.01, 0.08, 0.39], "600 K": [-0.21, -0.09, 0.05, 0.38], "900 K": [-0.37, -0.19, 0.01, 0.38]}, "conductivity_mass_in_electron_masses": {"300 K": [0.68, 0.68, 0.7, 0.76], "600 K": [0.71, 0.71, 0.72, 0.77], "900 K": [0.73, 0.73, 0.74, 0.78]}, "seebeck_mass_in_electron_masses": {"300 K": [0.89, 0.9, 0.95, 0.83], "600 K": [0.93, 0.93, 0.94, 0.83], "900 K": [0.92, 0.92, 0.92, 0.81]}, "highest_power_factor_over_relaxation_time_1e10_W_per_m_K2_s": {"300 K": 5.6, "600 K": 15, "900 K": 25}, "doping_at_that_power_factor_per_cm3": {"300 K": 9e+19, "600 K": 2e+20, "900 K": 3e+20}, "seebeck_coefficient_at_that_power_factor_microvolt_per_K": {"300 K": -123, "600 K": -142, "900 K": -148}, "gap_of_these_bands_eV": 3.01}, "structure": {"origin_choice": 2, "cell": {"a": 4.763, "c": 7.806}, "sites": [["Cs", "2c", 0.25, 0.25, 0.3523], ["Na", "2a", 0.75, 0.25, 0], ["S", "2c", 0.25, 0.25, 0.8078]], "relaxed_in": "r²SCAN+rVV10", "starting_structure": "a measured one from the Crystallography Open Database"}, "ground_state": {"method": "r²SCAN+rVV10", "program": "dft", "energy_above_hull_meV_per_atom": 0, "magnetic_order": "none"}, "notes_on_the_results": {"notes": ["The bands have a gap of 3.01 eV, against a gap of 3.05 eV without spin–orbit coupling.", "Within 0.3 eV of their bottom, the conduction bands have minima at Γ (one valley) and at Γ (one valley, 0.19 eV higher).", "The remaining notes are on the crystal's structure and ground state.", "Learned potentials relaxed some other structures of this formula and put them higher, and DFT didn't calculate them, so one may still be lower."]}, "run_times": {"this_property": ["r²SCAN single point, 2 runs (6 atoms): 5 s (75 k-points) and 6 s (216 k-points) on 4 vCPUs (AMD EPYC).", "r²SCAN single point with band energies, 4 runs (6 atoms, 75 k-points): from 4 s (bands at 14 k-points) to 7 s (bands at 59 k-points) on 4 vCPUs (AMD EPYC), summing to 19 s.", "r²SCAN+SOC single point with band energies, 3 runs (6 atoms, 75 k-points): from 8 s (bands at 32 k-points) to 8 s (bands at 37 k-points) on 16 vCPUs (AMD EPYC), summing to 24 s.", "BoltzTraP2, band interpolation and Boltzmann transport (6 atoms, 8 bands, 97 irreducible k-points): 4 s on 4 vCPUs (Intel Xeon).", "BoltzTraP2, band interpolation and search for valleys (6 atoms, 8 bands, 97 irreducible k-points): 2 s on 4 vCPUs (Intel Xeon).", "Together these used 8.8 vCPU-minutes."]}}